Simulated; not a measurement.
{"formula": "Cs2Bi2ZnSe5", "space_group": "Pnma", "property": "Bader charges", "method": {"name": "r²SCAN+rVV10, with Bader's analysis of the density", "program": "our DFT code", "known_error": "In our tests on over 100 crystals, our DFT code's and VASP's mean charges of an element differed by 0.01 e in the median, and by about 0.3 e at most, in perchlorates, where our DFT code's match a calculation with all the electrons."}, "notes": ["Sites are numbered by element in the order of the structure's list, and are given only where an element's atoms differ by 0.05 e or more.", "A Bader charge is not an oxidation state: in a salt it's usually smaller, and in an alloy it also counts how the atoms share the space.", "Our own script averages the atoms' charges, and gives any maximum of the density on a bond between two like atoms of a non-metal or metalloid to those atoms.", "The values leave out spin–orbit coupling.", "The remaining notes are on the crystal's structure and ground state.", "Without spin–orbit coupling, the gap in r²SCAN+rVV10 of a compound of Pb, Bi or Po can be far wider than the real one, as it is in PbTe and Bi₂Te₃.", "With spin–orbit coupling a gap in r²SCAN+rVV10 is usually too narrow, so it needn't be nearer the real one than the gap without."], "caution": "The crystal's structure or ground state is in some doubt; see the notes after the results.", "structure": {"cell": {"a": 16.406, "b": 4.238, "c": 18.749}, "sites": [["Cs", "4c", 0.0049, 0.25, 0.1233], ["Cs", "4c", 0.46, 0.25, 0.8821], ["Bi", "4c", 0.253, 0.25, 0.5174], ["Bi", "4c", 0.2922, 0.25, 0.1985], ["Zn", "4c", 0.2034, 0.25, 0.8562], ["Se", "4c", 0.1041, 0.25, 0.7564], ["Se", "4c", 0.1362, 0.25, 0.9732], ["Se", "4c", 0.2134, 0.25, 0.3453], ["Se", "4c", 0.3214, 0.25, 0.6524], ["Se", "4c", 0.3674, 0.25, 0.0601]], "relaxed_in": "r²SCAN+rVV10", "starting_structure": "a measured one from the Crystallography Open Database"}, "values": {"mean_charges_e": {"Cs": 0.79, "Bi": 1.18, "Zn": 0.78, "Se": -0.94}, "charges_of_unlike_sites_e": {"Se1": -0.97, "Se2": -0.93, "Se3": -0.98, "Se4": -0.87, "Se5": -0.97}, "mean_basin_volumes_Å3": {"Cs": 38.7, "Bi": 24.0, "Zn": 14.6, "Se": 36.6}}, "ground_state": {"method": "r²SCAN+rVV10", "program": "our DFT code", "energy_above_hull_meV_per_atom": 0, "magnetic_order": "none"}, "notes_on_the_results": {"notes": ["The remaining notes are on the crystal's structure and ground state.", "The ground state's band edges weren't searched for again with spin–orbit coupling, so its gap with that may be too wide."]}, "run_times": {"this_property": ["Our DFT code, r²SCAN+rVV10 single point with Bader charges (40 atoms, 32 k-points): 1.8 min on 16 vCPUs (Intel Xeon)."]}}